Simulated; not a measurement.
{"formula": "SnBrCl", "space_group": "Pnma", "property": "Mössbauer parameters", "of": {"nucleus": "119Sn"}, "method": {"name": "r²SCAN+rVV10", "program": "dft", "known_error": "In our tests its isomer shifts missed 27 measured ones by 0.12 mm/s on average, and its splittings were typically a quarter off, and too large for tin(II)."}, "notes": ["The parameters are for atoms at rest. Velocities are for the γ ray of 23.87 keV. The splitting has the sign of eQVzz, for the excited level's tabulated quadrupole moment Q of −132 mb (Stone, IAEA, INDC(NDS)-0833, 2021).", "The isomer shift is against CaSnO₃ or SnO₂, from the density at the nucleus by a straight line that is fitted to the measured shifts of 27 sites. How well it ranks similar crystals hasn't been tested.", "Spin–orbit coupling is left out, which can move the gradients at and beside Sn. In our tests it moved some heavy elements' by next to nothing, and Bi's in Bi₂Se₃ by over half.", "The remaining notes are on the crystal's structure and ground state.", "The gap of a halide in r²SCAN+rVV10 is typically 25 to 35% too narrow, by our tests."], "structure": {"cell": {"a": 8.3, "b": 4.18, "c": 9.817}, "sites": [["Sn", "4c", 0.1406, 0.25, 0.162], ["Br", "4c", -0.0038, 0.25, 0.6736], ["Cl", "4c", 0.3489, 0.25, 0.445]], "relaxed_in": "r²SCAN+rVV10", "starting_structure": "a calculated one from the Materials Cloud three-dimensional crystals database, as copied in the data set Massive Atomic Diversity"}, "values": {"sites": {"Sn": {"isomer_shift_mm_per_s": 4.02, "quadrupole_splitting_mm_per_s": 0.61, "Vzz_1e21_V_per_m2": -6.95, "asymmetry": 0.56, "Vzz_axis": "at 28° to its shortest bond (to Cl)"}}}, "ground_state": {"method": "r²SCAN+rVV10", "program": "dft", "energy_above_hull_meV_per_atom": 0, "magnetic_order": "none"}, "notes_on_the_results": {"notes": ["By Löwdin's projections, Sn's valence shell holds 1.93 s and 1.42 p electrons, of which the p orbital along the axis of Vzz holds 0.52 electrons, and the two across it 0.45 each on average. These counts move charge from anions to cations, so they compare only between sites with like neighbours, and to about 0.03 electron. In our tests an imbalance of under 0.2 electron followed the gradient poorly. In a few test crystals an s electron was worth about +3.6 mm/s of shift, and a p electron −0.4."]}, "run_times": {"this_property": ["r²SCAN+rVV10 single point with electric field gradients (12 atoms, 120 k-points): 17 s on 4 vCPUs (AMD EPYC).", "r²SCAN+rVV10 single point (12 atoms, 120 k-points): 22 s on 4 vCPUs (AMD EPYC).", "Together these used 2.6 vCPU-minutes."]}}